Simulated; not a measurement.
{"formula": "Hf4CN3", "space_group": "R-3m", "property": "Raman spectrum", "method": {"name": "harmonic modes at Γ, from force constants by perturbation theory in r²SCAN", "program": "The DFT code, with our own scripts for the modes and their symmetries", "known_error": "In our tests on 8 metals, half of 23 measured Raman lines were met within 2.1%, but three were 13 to 15% off."}, "notes": ["Only a few kinds of bond are examined in naming a mode's motion, so it may also stretch others.", "The lines' areas aren't calculated.", "The k-points can move a metal's low modes far: in our tests a denser mesh raised one by half in one metal, and made a large imaginary one real in another.", "The values leave out spin–orbit coupling."], "caution": "Some of these results are doubtful; see the notes after them.", "structure": {"cell": {"a": 3.223, "c": 31.563}, "sites": [["Hf", "6c", 0, 0, 0.1258], ["Hf", "6c", 0, 0, 0.3743], ["C", "3a", 0, 0, 0], ["N", "3b", 0, 0, 0.5], ["N", "6c", 0, 0, 0.2484]], "relaxed_in": "r²SCAN", "starting_structure": "a calculated one from the Materials Project"}, "values": {"lines_allowed_by_symmetry": 6, "strongest_line_cm-1": null, "strongest_line_percent_of_area": null, "strongest_line_efficiency_1e-9_per_cm_per_sr": null, "total_efficiency_1e-9_per_cm_per_sr": null, "lines": [{"frequency_cm-1": 103, "symmetry": "Eg", "kinetic_energy_and_motion": "Hf 98%"}, {"frequency_cm-1": 125, "symmetry": "Eg", "kinetic_energy_and_motion": "Hf 100%"}, {"frequency_cm-1": 156, "symmetry": "A1g", "kinetic_energy_and_motion": "Hf 99%"}, {"frequency_cm-1": 202, "symmetry": "A1g", "kinetic_energy_and_motion": "Hf 100%"}, {"frequency_cm-1": 472, "symmetry": "Eg", "kinetic_energy_and_motion": "N 98%; stretches Hf–N"}, {"frequency_cm-1": 501, "symmetry": "A1g", "kinetic_energy_and_motion": "N 99%; stretches Hf–N"}], "optical_modes_by_where_symmetry_allows_them": {"Raman": "3A1g + 3Eg", "infrared": "4A2u + 4Eu"}}, "ground_state": {"method": "r²SCAN", "program": "dft", "energy_above_hull_meV_per_atom": 23, "magnetic_order": "none"}, "notes_on_the_results": {"notes": ["In r²SCAN the crystal has no gap, so any laser would be in resonance.", "A separate calculation of its harmonic spectrum, by frozen waves, found no imaginary mode at its own wavevectors.", "The remaining notes are on the crystal's structure and ground state.", "Another structure of this formula, one from Alexandria in space group Pm-3m, lies 10 meV per atom below the crystal."]}, "run_times": {"this_property": ["r²SCAN DFPT Γ-point phonons with their ground state (8 atoms, 1,024 k-points): 3.3 min on one H100 GPU."]}}